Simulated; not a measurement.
{"formula": "MgPdTeO6", "space_group": "P-31c", "property": "Seebeck coefficient against doping and temperature", "of": {"carriers": "holes"}, "method": {"name": "Boltzmann equation at a constant relaxation time, on r²SCAN's bands with spin–orbit coupling", "program": "The DFT code and BoltzTraP2 26.3.1", "known_error": "In our only tests with gaps over 1 eV in r²SCAN, on three oxides and TiCoSb, whose gaps reach 2.2 eV, it fell short of all 14 measured coefficients, typically by a third. Our checks add no k-points between the lines that a note describes, so a value can occasionally be off by several times what they show, above all where many bands cross near an edge, as in a supercell."}, "notes": ["Each mass is that of one parabolic band with as many holes and the same conductivity or Seebeck coefficient.", "The values without an axis are for grains of all orientations side by side.", "While one sign of carrier conducts, the coefficient depends on how the relaxation time changes with energy, and not on its length. The second set of values has scattering in proportion to the density of states, which in doped crystals missed measurements by more, nearly always falling short, and sometimes had the wrong sign.", "Doping only moves the Fermi level in the static crystal's bands, which is crude at 10²¹ per cm³. Phonon drag and polarons are left out, and whether the crystal can be so doped or so heated isn't calculated.", "The remaining notes are on the crystal's structure and ground state.", "In our tests on compounds of Rh, Ir, Pd, Pt or Au with oxygen or a halogen, the gap in r²SCAN was typically 30 to 50% narrower than HSE06's, which may itself be too wide."], "caution": "Some of these results are doubtful; see the notes after them.", "structure": {"cell": {"a": 5.081, "c": 9.034}, "sites": [["Mg", "2b", 0, 0, 0], ["Pd", "2c", "1/3", "2/3", 0.25], ["Te", "2d", "2/3", "1/3", 0.25], ["O", "12i", 0.0089, 0.3551, 0.6326]], "relaxed_in": "r²SCAN", "starting_structure": "a calculated one from the Alexandria database"}, "values": {"net_doping_per_cm3": [1e+18, 1e+19, 1e+20, 1e+21], "seebeck_coefficient_microvolt_per_K": {"300 K": [783, 584, 386, 190], "600 K": [830, 632, 433, 233], "900 K": [853, 654, 456, 256]}, "seebeck_coefficient_with_scattering_by_density_of_states_microvolt_per_K": {"300 K": [771, 573, 374, 178], "600 K": [822, 623, 424, 225], "900 K": [846, 648, 450, 250]}, "seebeck_coefficient_by_axis_microvolt_per_K": {"a": {"300 K": [787, 588, 390, 194], "600 K": [837, 638, 440, 240], "900 K": [857, 659, 460, 260]}, "c": {"300 K": [779, 581, 382, 186], "600 K": [824, 626, 427, 227], "900 K": [848, 650, 451, 252]}}, "conductivity_over_relaxation_time_1e18_per_ohm_m_s": {"300 K": [0.0081, 0.081, 0.81, 8.0], "600 K": [0.0074, 0.074, 0.73, 7.2], "900 K": [0.0063, 0.063, 0.63, 6.1]}, "conductivity_over_relaxation_time_by_axis_1e18_per_ohm_m_s": {"a": {"300 K": [0.0057, 0.057, 0.57, 5.7], "600 K": [0.0054, 0.054, 0.54, 5.3], "900 K": [0.0048, 0.048, 0.48, 4.7]}, "c": {"300 K": [0.013, 0.13, 1.3, 13], "600 K": [0.011, 0.11, 1.1, 11], "900 K": [0.0094, 0.094, 0.94, 9.1]}}, "undoped_seebeck_coefficient_microvolt_per_K": {"900 K": 317}, "undoped_seebeck_coefficient_with_scattering_by_density_of_states_microvolt_per_K": {"900 K": 359}, "undoped_seebeck_coefficient_by_axis_microvolt_per_K": {"a": {"900 K": -10}, "c": {"900 K": 877}}, "undoped_conductivity_over_relaxation_time_1e18_per_ohm_m_s": {"900 K": 5.7e-05}, "undoped_conductivity_over_relaxation_time_by_axis_1e18_per_ohm_m_s": {"a": {"900 K": 5.4e-05}, "c": {"900 K": 6.3e-05}}, "undoped_carriers_of_each_sign_per_cm3": {"900 K": 5600000000000000.0}, "fermi_level_below_the_valence_band_top_eV": {"300 K": [-0.18, -0.12, -0.06, 0.01], "600 K": [-0.4, -0.28, -0.16, -0.03], "900 K": [-0.64, -0.46, -0.28, -0.09]}, "conductivity_mass_in_electron_masses": {"300 K": [3.5, 3.5, 3.5, 3.5], "600 K": [3.8, 3.8, 3.8, 3.9], "900 K": [4.5, 4.5, 4.5, 4.6]}, "seebeck_mass_in_electron_masses": {"300 K": [9.4, 9.4, 9.3, 8.8], "600 K": [6.8, 6.8, 6.8, 6.4], "900 K": [5.4, 5.4, 5.4, 5.1]}, "highest_power_factor_over_relaxation_time_1e10_W_per_m_K2_s": {"300 K": 29, "600 K": 39, "900 K": 40}, "doping_at_that_power_factor_per_cm3": {"300 K": 1e+21, "600 K": 1e+21, "900 K": 1e+21}, "seebeck_coefficient_at_that_power_factor_microvolt_per_K": {"300 K": 190, "600 K": 233, "900 K": 256}, "gap_of_these_bands_eV": 2.08}, "ground_state": {"method": "r²SCAN", "program": "dft", "energy_above_hull_meV_per_atom": 0, "magnetic_order": "none"}, "notes_on_the_results": {"notes": ["The bands have a gap of 2.08 eV, against a gap of 2.08 eV without spin–orbit coupling.", "Within 0.3 eV of their top, the valence bands have maxima at a point near k = (0.56, −0.13, 0.4) (2 valleys), at a point near k = (0.67, −0.33, 0.38) (2 valleys, 0.05 eV lower), at M (3 valleys, 0.19 eV lower) and at a point near k = (0.44, 0.12, 0.08) (6 valleys, 0.27 eV lower). Here k is in the reciprocal axes of the conventional cell. Valleys with a barrier of under 15 meV between them count as one. Where two bands cross, the interpolation can make the crossing look like a valley.", "The sums count the calculated bands' states within 1.2 eV of the band edges, with BoltzTraP2's limit on the Fermi function's argument (fd._FD_XMAX) set to 60. For the second set, our script finds the mean squared velocity at each energy in bins of 0.005 meV, on up to eight randomly shifted k-meshes.", "BoltzTraP2 interpolated the bands from 351 k-points that symmetry leaves distinct, and misses further points near the edges by about 1 meV. The crystal's lattice planes lie up to 9.0 Å apart, so each k-point near a band edge was put on a line of 16 across the zone, at right angles to those planes. As a check, the sums were repeated with lines of half as many, and with a Fourier series that is smoother from one line to the next, each time with other random shifts. That changes the given tables of Seebeck coefficients and conductivities by 3% or less, with a coefficient's size taken as at least 86 μV/K and at most 500.", "The undoped values hang on the gap, and the coefficient above all on the assumption that electrons and holes have the same relaxation time. At 900 K they hold only for a perfect crystal, since a real one's defects can outnumber so few carriers. At 300 and 600 K so few carriers cross the gap that they aren't given.", "The highest power factor is sought among the dopings of 10¹⁷ to 10²¹ per cm³ that give the coefficient the carriers' own sign, and leave the Fermi level within 0.5 eV of the gap. At 300, 600 and 900 K it is still rising at one of those limits."]}, "run_times": {"this_property": ["r²SCAN+SOC single point with band energies, 2 runs (18 atoms, 48 k-points): 19 s (bands at 35 k-points) and 42 s (bands at 151 k-points) on 16 vCPUs (AMD EPYC).", "r²SCAN+SOC single point with band energies (18 atoms, 48 k-points, bands at 207 k-points): 1.9 min on 16 vCPUs (Intel Xeon).", "BoltzTraP2, band interpolation and Boltzmann transport, 3 runs (18 atoms, 12 bands): from 11 s to 11 s (both of those: 351 irreducible k-points) on 4 vCPUs (AMD EPYC), summing to 33 s.", "BoltzTraP2, band interpolation and search for valleys (18 atoms, 12 bands, 150 irreducible k-points): 3 s on 4 vCPUs (AMD EPYC).", "Together these used 49 vCPU-minutes."]}}